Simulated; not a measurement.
{"material": "amorphous SiO₂/largely crystalline HfO₂ with an oxide layer of 75% Pm and 25% W", "family": "dipole layers between amorphous silica and largely crystalline hafnia", "design": {"dopant": "W", "codopant": "Pm", "share": 75}, "added_cations_1e14_per_cm2": {"Pm": 5.44, "W": 1.81}, "method": "Learned potentials made this structure. NEP89 quenched the two films, and PET-MAD relaxed them, and then, with every mass set to 25 u, melted the middle of the stack at 5000 K, held it at 3200 K for 4.5 ps, cooled it to 1400 K in 9 ps and then to 100 K, and relaxed it. r²SCAN in our DFT code at 500 eV (PAW, Γ point, dipole correction) then relaxed it for up to 12 steps, towards 0.12 eV/Å. Atoms tagged 0 stayed where the potentials put them, and those tagged 2 moved as one body. The undoped stacks' and crystalline oxides' values were calculated beforehand in our DFT code, with the same PAW files. A threshold shift is the vacuum step of a blank, which is the same stack with a layer of HfO₂, less this stack's. The learned potential is poor for open 4f shells, so it melted La in place of Pm, and only the DFT relaxation tells the two apart. There Pm is trivalent, with its 4f electrons held in the core, so their levels are left out of the gap.", "check_against_measurements": "This method missed its check: for six elements, differences between mean shifts were 0.32 V off, where 0.25 was allowed and predicting no change gives 0.44. That supports a large change's direction, and not its size. The other quantities are unchecked. No measured shift was compared for Pm. No measured shift was compared for W.", "limits": "There is no silicon channel, gate metal or fixed charge, and the layer was put at the interface by hand. The potentials have no explicit long-range electrostatics. PET-MAD's energies favour large dipoles more than r²SCAN's do, so it probably exaggerates differences between layers. The slab's free faces can set its gap. The melt's height is fixed by an assumed volume for each oxide, which the added thickness mostly repeats.", "note": "This is one small glass. Its step scatters from glass to glass by 0.6 to 1.2 V, depending on the layer, so only the mean of many is a prediction. A state's shares are as our DFT code divides it among the atoms, and another division would give other shares.", "caution": "Some of these results are doubtful; see the notes after them.", "zero_of_the_shifts": "The blank only adds HfO₂ to HfO₂, which should shift nothing, yet its vacuum step lies 0.26 ± 0.05 V from that of the stack with no layer, for an unknown cause. So the zero of these shifts is unsure by about that much, and those from the blank were mostly more negative than the measured ones.", "threshold_shift_of_all_cells_V": {"mean": -0.418, "standard_error": 0.075, "cells": 128, "mean_from_the_stack_with_no_layer": -0.153}, "r2SCAN": {"vacuum_step_hafnia_less_silica_eV": -1.449, "slab_gap_eV": 3.582, "highest_filled_state_shares": {"O": 0.96, "Si": 0.01, "Hf": 0.01, "Pm": 0.02, "W": 0.0}, "lowest_empty_state_shares": {"O": 0.42, "Si": 0.0, "Hf": 0.04, "Pm": 0.03, "W": 0.51}, "threshold_shift_V": -0.044, "largest_force_left_eV_per_angstrom": 0.075, "dopants": {"Pm": {"effective_coordination_number": 6.08, "oxygen_bond_angstrom": 2.401, "share_of_its_oxygens_on_Si": 0.18, "share_of_its_oxygens_on_Hf": 0.54}, "W": {"effective_coordination_number": 3.99, "oxygen_bond_angstrom": 1.782, "share_of_its_oxygens_on_Si": 0.0, "share_of_its_oxygens_on_Hf": 0.12}}, "Si_O_Si_bridges": 46, "oxygens_on_one_Si": 4, "O_O_bonds": 0}, "HSE06_on_that_structure": {"vacuum_step_hafnia_less_silica_eV": -1.576, "slab_gap_eV": 4.68}, "structure_from_the_learned_potentials": {"cell_angstrom": [10.5, 10.5, 30.0], "elements": "O Si Si O O Si Si O O Si O O Si O O O O O Si O O O O O O O O O Si O O Si O O O Si Si O O O Si O O O Si O O Si O O Si Si Si O Si O O O O Si O O Si Si Si O Si Si O O O O Hf Hf O Hf Hf O O O Hf Hf O O O O O O O O O O Hf O O O Hf Hf Hf O O O O O O Hf O Hf O O O O O O O O O Hf Hf Hf O O O Hf O O O Hf O O Hf Hf Hf O O Hf O O Hf O O Hf O Hf O O Pm O W O O W O Pm Pm Pm O Pm O O O O O O O O Pm", "tags": "10001011111010010011000010101010111011110000100001011100011010100010011012111211221212221212222112122111222112121122222121111112121121222211112211111111111111111111111", "positions_angstrom": [[10.278, 0.159, 10.058], [2.773, 7.508, 6.259], [5.548, 6.995, 7.063], [3.584, 1.217, 8.004], [2.138, 1.039, 10.49], [3.217, 6.475, 8.769], [10.021, 5.207, 10.845], [2.035, 3.2, 13.758], [4.424, 0.06, 10.237], [4.954, 9.575, 11.424], [8.421, 2.494, 9.332], [2.497, 7.604, 7.858], [3.284, 7.825, 13.281], [8.548, 8.969, 6.101], [0.393, 4.509, 6.837], [10.182, 6.735, 11.463], [6.854, 7.806, 7.575], [10.115, 5.268, 9.2], [3.529, 1.289, 9.64], [5.339, 8.083, 10.839], [9.142, 8.653, 8.671], [6.147, 5.694, 6.301], [2.276, 0.732, 5.871], [8.913, 0.657, 7.638], [0.454, 1.629, 12.434], [10.33, 0.14, 5.494], [0.825, 9.596, 12.156], [8.212, 4.478, 7.545], [0.789, 7.972, 11.549], [4.796, 1.503, 5.721], [8.587, 4.469, 11.158], [2.027, 4.667, 6.791], [3.128, 6.721, 10.346], [10.101, 3.781, 14.088], [3.953, 2.838, 9.95], [0.05, 9.358, 9.091], [5.23, 3.829, 9.764], [3.101, 7.892, 14.843], [6.158, 10.371, 12.146], [1.871, 7.407, 12.577], [6.69, 4.342, 7.002], [7.545, 0.778, 5.377], [4.416, 7.71, 6.107], [2.776, 3.269, 6.381], [7.676, 0.276, 11.634], [5.593, 3.934, 8.144], [2.401, 5.958, 5.823], [9.656, 5.201, 7.653], [9.346, 6.672, 7.042], [8.129, 1.852, 11.883], [8.824, 0.057, 6.106], [0.8, 0.524, 11.264], [0.642, 3.284, 12.958], [0.956, 8.345, 9.977], [1.202, 10.078, 6.199], [2.55, 5.073, 8.279], [4.798, 6.534, 8.423], [0.596, 4.21, 11.586], [5.172, 5.241, 10.597], [6.364, 1.635, 6.134], [6.349, 3.088, 10.622], [6.475, 1.238, 7.717], [7.933, 3.03, 10.794], [3.366, 1.736, 6.488], [7.773, 1.135, 8.7], [0.888, 9.844, 7.789], [4.581, 6.647, 11.122], [8.456, 7.984, 7.367], [6.737, 3.186, 5.889], [0.039, 8.183, 15.467], [7.492, 0.162, 9.978], [1.851, 8.677, 5.605], [4.527, 3.549, 20.506], [4.598, 2.18, 24.197], [9.783, 10.406, 16.83], [7.876, 3.363, 20.484], [1.266, 8.664, 20.378], [2.847, 1.032, 24.621], [4.82, 2.855, 13.569], [8.659, 6.988, 19.388], [2.845, 10.098, 23.093], [6.35, 10.096, 23.092], [9.812, 5.76, 17.004], [4.598, 3.433, 22.615], [4.506, 7.292, 18.784], [6.35, 8.723, 24.562], [9.848, 8.722, 24.573], [8.109, 8.685, 22.61], [6.305, 7.435, 20.509], [2.845, 6.284, 24.622], [9.914, 2.908, 17.022], [4.598, 0.708, 22.806], [9.845, 4.842, 23.098], [8.097, 5.961, 22.802], [6.349, 1.031, 24.62], [1.664, 9.056, 18.376], [8.082, 8.516, 20.517], [4.597, 7.431, 24.194], [2.797, 6.091, 19.128], [1.089, 8.685, 22.61], [8.1, 3.435, 22.613], [9.908, 9.443, 20.889], [6.415, 9.923, 21.001], [4.79, 10.167, 18.892], [1.097, 0.712, 22.804], [2.844, 4.844, 23.1], [4.596, 5.958, 22.807], [1.317, 3.157, 20.399], [3.101, 2.247, 20.022], [6.349, 3.473, 24.568], [3.924, 4.914, 15.435], [8.1, 0.712, 22.801], [5.197, 0.611, 15.359], [0.765, 6.776, 19.683], [1.096, 3.433, 22.618], [2.843, 8.724, 24.561], [6.347, 6.283, 24.62], [8.1, 2.178, 24.195], [6.347, 4.845, 23.097], [6.224, 6.062, 18.974], [4.598, 8.683, 22.61], [6.036, 2.272, 20.139], [2.834, 9.906, 20.919], [1.784, 8.285, 16.345], [7.858, 9.521, 18.818], [8.427, 1.576, 19.793], [7.944, 4.486, 18.862], [8.099, 7.431, 24.193], [7.298, 1.217, 17.456], [9.843, 3.47, 24.571], [6.543, 0.515, 19.304], [9.571, 1.338, 18.092], [1.094, 7.432, 24.194], [2.777, 4.656, 20.97], [9.844, 6.279, 24.622], [9.848, 10.093, 23.095], [9.847, 1.028, 24.623], [1.095, 5.959, 22.806], [4.549, 8.63, 20.359], [0.693, 1.571, 19.268], [6.217, 3.095, 16.02], [9.924, 5.437, 18.947], [2.847, 3.473, 24.573], [1.096, 2.178, 24.2], [8.091, 1.662, 14.699], [8.683, 9.912, 12.51], [8.478, 4.218, 15.745], [3.819, 9.285, 12.615], [5.318, 4.053, 14.767], [6.321, 4.687, 20.979], [9.859, 4.175, 20.754], [6.918, 0.807, 15.715], [6.91, 6.544, 17.235], [1.682, 4.242, 16.113], [2.709, 0.726, 18.117], [3.156, 1.202, 14.355], [2.928, 7.419, 20.688], [8.632, 8.021, 17.037], [2.213, 6.45, 17.233], [1.319, 4.365, 18.794], [7.544, 9.653, 15.482], [6.68, 5.062, 14.241], [2.806, 2.32, 16.398], [4.313, 6.671, 12.722], [2.043, 10.235, 15.803], [4.534, 4.779, 18.93], [9.928, 10.266, 14.433]]}, "structure_after_r2SCAN": {"cell_angstrom": [10.5, 10.5, 30.0], "elements": "O Si Si O O Si Si O O Si O O Si O O O O O Si O O O O O O O O O Si O O Si O O O Si Si O O O Si O O O Si O O Si O O Si Si Si O Si O O O O Si O O Si Si Si O Si Si O O O O Hf Hf O Hf Hf O O O Hf Hf O O O O O O O O O O Hf O O O Hf Hf Hf O O O O O O Hf O Hf O O O O O O O O O Hf Hf Hf O O O Hf O O O Hf O O Hf Hf Hf O O Hf O O Hf O O Hf O Hf O O Pm O W O O W O Pm Pm Pm O Pm O O O O O O O O Pm", "tags": "10001011111010010011000010101010111011110000100001011100011010100010011012111211221212221212222112122111222112121122222121111112121121222211112211111111111111111111111", "positions_angstrom": [[10.302, 0.172, 10.021], [2.773, 7.508, 6.259], [5.548, 6.995, 7.063], [3.584, 1.217, 8.004], [2.183, 1.003, 10.502], [3.217, 6.475, 8.769], [10.008, 5.172, 10.823], [2.028, 3.144, 13.533], [4.501, 0.098, 10.194], [5.027, 9.581, 11.349], [8.418, 2.5, 9.301], [2.497, 7.604, 7.858], [3.395, 7.832, 13.189], [8.548, 8.969, 6.101], [0.393, 4.509, 6.837], [10.244, 6.665, 11.487], [6.854, 7.806, 7.575], [10.115, 5.268, 9.2], [3.555, 1.296, 9.634], [5.402, 8.102, 10.732], [9.142, 8.653, 8.671], [6.147, 5.694, 6.301], [2.276, 0.732, 5.871], [8.913, 0.657, 7.638], [0.43, 1.526, 12.404], [10.33, 0.14, 5.494], [0.887, 9.543, 12.104], [8.212, 4.478, 7.545], [0.838, 7.914, 11.531], [4.796, 1.503, 5.721], [8.555, 4.472, 11.13], [2.027, 4.667, 6.791], [3.169, 6.722, 10.342], [10.089, 3.721, 13.941], [3.94, 2.85, 9.94], [0.05, 9.358, 9.091], [5.238, 3.812, 9.758], [3.309, 7.905, 14.754], [6.233, 10.334, 12.118], [1.952, 7.381, 12.556], [6.69, 4.342, 7.002], [7.545, 0.778, 5.377], [4.416, 7.71, 6.107], [2.776, 3.269, 6.381], [7.738, 0.229, 11.555], [5.593, 3.934, 8.144], [2.401, 5.958, 5.823], [9.656, 5.201, 7.653], [9.346, 6.672, 7.042], [8.181, 1.807, 11.796], [8.824, 0.057, 6.106], [0.83, 0.465, 11.224], [0.601, 3.191, 12.814], [0.942, 8.308, 9.954], [1.202, 10.078, 6.199], [2.55, 5.073, 8.279], [4.798, 6.534, 8.423], [0.562, 4.085, 11.44], [5.229, 5.238, 10.553], [6.364, 1.635, 6.134], [6.34, 3.038, 10.607], [6.475, 1.238, 7.717], [7.928, 3.02, 10.767], [3.366, 1.736, 6.488], [7.773, 1.135, 8.7], [0.888, 9.844, 7.789], [4.664, 6.662, 11.047], [8.456, 7.984, 7.367], [6.737, 3.186, 5.889], [-0.06, 7.969, 15.014], [7.491, 0.122, 9.92], [1.851, 8.677, 5.605], [4.501, 3.277, 19.891], [4.568, 1.854, 23.585], [9.679, 10.086, 16.464], [7.832, 3.081, 19.88], [1.221, 8.369, 19.818], [2.816, 0.706, 24.009], [4.757, 2.648, 13.298], [8.632, 6.727, 18.75], [2.814, 9.772, 22.482], [6.32, 9.77, 22.48], [9.773, 5.544, 16.448], [4.567, 3.107, 22.003], [4.473, 7.022, 18.154], [6.319, 8.397, 23.95], [9.818, 8.396, 23.961], [8.078, 8.359, 21.998], [6.269, 7.128, 19.88], [2.815, 5.958, 24.01], [9.805, 2.709, 16.632], [4.567, 0.382, 22.194], [9.815, 4.516, 22.486], [8.067, 5.635, 22.19], [6.318, 0.705, 24.008], [1.647, 8.858, 17.849], [8.031, 8.223, 19.894], [4.567, 7.105, 23.582], [2.768, 5.822, 18.528], [1.059, 8.359, 21.998], [8.07, 3.109, 22.001], [9.859, 9.153, 20.282], [6.364, 9.61, 20.403], [4.698, 9.917, 18.318], [1.066, 0.386, 22.193], [2.814, 4.518, 22.488], [4.566, 5.632, 22.195], [1.291, 2.892, 19.814], [3.076, 1.973, 19.431], [6.319, 3.147, 23.956], [3.809, 4.746, 15.074], [8.069, 0.386, 22.19], [5.09, 0.419, 15.004], [0.725, 6.509, 19.125], [1.066, 3.108, 22.006], [2.813, 8.398, 23.95], [6.317, 5.957, 24.009], [8.069, 1.852, 23.584], [6.317, 4.519, 22.485], [6.183, 5.77, 18.332], [4.568, 8.357, 21.998], [5.999, 2.002, 19.529], [2.801, 9.61, 20.329], [1.682, 8.128, 15.909], [7.71, 9.18, 18.196], [8.371, 1.262, 19.292], [7.908, 4.209, 18.252], [8.069, 7.105, 23.581], [7.235, 0.957, 16.951], [9.813, 3.145, 23.96], [6.456, 0.225, 18.73], [9.525, 1.089, 17.63], [1.064, 7.106, 23.582], [2.752, 4.37, 20.37], [9.814, 5.953, 24.01], [9.817, 9.767, 22.484], [9.817, 0.702, 24.011], [1.065, 5.633, 22.194], [4.516, 8.334, 19.743], [0.683, 1.277, 18.75], [6.111, 3.034, 15.758], [9.893, 5.169, 18.362], [2.817, 3.147, 23.961], [1.066, 1.852, 23.588], [8.011, 1.45, 14.352], [8.774, 9.8, 12.289], [8.298, 4.053, 15.451], [3.854, 9.293, 12.493], [5.244, 3.907, 14.444], [6.289, 4.404, 20.368], [9.826, 3.888, 20.155], [6.846, 0.47, 15.246], [6.927, 6.153, 16.584], [1.554, 4.058, 15.696], [2.661, 0.487, 17.683], [3.073, 1.147, 14.104], [2.908, 7.128, 20.086], [8.576, 7.738, 16.481], [2.058, 6.232, 16.699], [1.292, 4.105, 18.209], [7.473, 9.325, 15.032], [6.637, 4.836, 13.831], [2.67, 2.095, 16.087], [4.43, 6.694, 12.644], [1.742, 10.094, 15.206], [4.497, 4.504, 18.321], [9.998, 10.112, 14.207]]}, "notes_on_the_results": {"known_limit": "Where our DFT code holds a lanthanide's 4f shell in the core, it uses pslibrary's PAW files with an added f projector. That projector was set by agreement with VASP, so a repeat in VASP isn't wholly independent. "}, "run_times": ["melt and quench of 2 cells with the learned potential PET-MAD, 64 runs (167 atoms): 3,200 to 5,192 s each on 4 vCPUs (AMD EPYC, Intel Xeon).", "r²SCAN relaxation in our DFT code, 128 runs (167 atoms): 168 to 844 s each on 16 vCPUs (AMD EPYC, Intel Xeon).", "HSE06 single point in our DFT code, 4 runs (167 atoms): 476 to 1,114 s each on 16 vCPUs (AMD EPYC, Intel Xeon)."]}